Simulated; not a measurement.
{"formula": "Cs2CO3", "space_group": "P6_3/mmc", "property": "spin–orbit splittings at the band edges", "method": {"name": "r²SCAN with spin–orbit coupling", "program": "dft", "known_error": "In our tests on 11 semiconductors with no atom heavier than tellurium, r²SCAN's split-off energies were typically 5% under the measured ones (in Carrier and Wei, arXiv:cond-mat/0403409), while its gaps are usually too narrow, and its spin splittings have had only one test against measurement (Sakano et al., arXiv:1205.3005)."}, "notes": ["The bands, and so the gap, were made self-consistent with spin–orbit coupling, with no atom moved.", "The crystal has an inversion, which with time reversal keeps every level twofold, so no band's spins are split.", "The remaining notes are on the crystal's structure and ground state.", "The gap in r²SCAN is typically 20 to 30% too narrow, by our tests."], "caution": "The crystal's structure or ground state is in some doubt; see the notes after the results.", "structure": {"cell": {"a": 6.298, "c": 7.525}, "sites": [["Cs", "2a", 0, 0, 0], ["Cs", "2c", "1/3", "2/3", 0.25], ["C", "2d", "1/3", "2/3", 0.75], ["O", "6h", 0.7852, 0.5704, 0.25]], "relaxed_in": "r²SCAN", "starting_structure": "a calculated one from the Materials Cloud three-dimensional crystals database, as copied in the data set Massive Atomic Diversity"}, "values": {"r²SCAN_gap_without_the_coupling_eV": 3.8, "r²SCAN_gap_with_the_coupling_eV": 3.8, "valence_top_at": "Γ", "conduction_bottom_at": "Γ", "valence_spin_splitting_meV": 0, "valence_spin_splitting_coefficient_α_eV_Å": 0, "conduction_spin_splitting_meV": 0, "conduction_spin_splitting_coefficient_α_eV_Å": 0}, "ground_state": {"method": "r²SCAN", "program": "dft", "energy_above_hull_meV_per_atom": 14, "magnetic_order": "none"}, "notes_on_the_results": {"notes": ["Without the coupling, neither edge is a threefold level that lies clear of the other bands, so no split-off energy is given.", "The remaining notes are on the crystal's structure and ground state.", "The crystal lies 14 meV per atom above another structure of this formula, one from the Materials Project in space group P2_1/c."]}, "run_times": {"this_property": ["r²SCAN+SOC single point with band energies (12 atoms, 48 k-points, with a search for the band edges over many further k-points): 7 s on 16 vCPUs (AMD EPYC)."]}}